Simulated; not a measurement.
{"step": "CH3CH(CH3)NCHCH3* → CH3CH(CH3)NCCH3* + H*", "face": "Ni₂Al₃(10-11)", "about": "Part of a network of reactions for the thermal atomic layer deposition of Ni2Al3 on itself. The slab was cut from the crystal at rev-vdW-DF2's lattice (a = 4.023, c = 4.895 Å), and is 8.5 Å thick, with its lowest 56% of atoms held and Al outermost. In rev-vdW-DF2 it had the lowest surface energy of 27 endings of 9 low-index faces that aren't polar, each in its smallest cell, at chemical potentials midway between those of the film's equilibria with its two neighbouring solids. In rev-vdW-DF2's tests of this slab with Cl, CO and an adatom, a finer k-mesh than the energies' moved an energy of adsorption by up to 0.01 eV (0.9%), a wider cell (where the site was the same) by 0.01 eV (0.9%), and more held layers by 0.04 eV (2.9%), where the percentages are of those energies' mean size.", "method": "Plane-wave PAW DFT in our DFT code. rev-vdW-DF2 made the structures and vibrations, from starts that learned potentials proposed, and r²SCAN+rVV10, optB88-vdW and RPBE are single points on those structures. optB88-vdW is close kin to rev-vdW-DF2, so their agreement shows little, and RPBE has no dispersion, so it binds large fragments too weakly. A star marks what is adsorbed. Each fragment is alone in its cell on a clean face, where a film that grows is crowded and rough. Energies are electronic, with no zero-point energy unless they say so. The slab is Al60Ni30, with its lowest 50 atoms held, in a cell of 1.21 nm² by 27.5 Å, with a dipole correction. Its k-mesh is 2×2 shifted for structures and 3×3 for energies, which are extrapolated from a Gaussian smearing of 0.2 eV. Each energy had a search for lower electronic states. rev-vdW-DF2's also tested for a magnet, and the other methods have spin only where it found one. Wavenumbers are with the slab held still, so by the reduced mass the stretch of a bond to one of its atoms is too low, by up to about half where that atom is much the lighter. Reactants and products are each at their lowest found, and apart, from runs that aren't among those timed here. Free molecules and solids were relaxed in rev-vdW-DF2 too, in cells and meshes of their own, and each method has one cutoff for them and the slab. Atoms count as bonded within 1.22 times the sum of their covalent radii plus 0.1 Å, and hollows of different stacking aren't told apart.", "search": "The learned potential PET-MAD began 18 scans and 40 guesses with the bonds half made, and refined the lowest, which it also tried at 24 other places. Another learned potential climbed from 32 copies of the lowest tops. DFT tried 3 of the lowest paths, and a lower one may exist. Moves between sites and conformers are taken to be faster than the step. One calculator jumped between all these structures, which is the likely cause of any warning on its trajectory's energy.", "known_errors": ["Against 15 barriers of small molecules on Ru, Rh, Ir and NiAl, derived from measurements (three are those of functionals that match molecular beams, one of them RPBE), the mean absolute error was 0.41 eV (46% of the mean size) in rev-vdW-DF2, 0.50 (55%) in r²SCAN+rVV10, 0.35 (39%) in optB88-vdW and 0.16 (18%) in RPBE. On average rev-vdW-DF2 put the 7 from the gas 0.56 eV (77%) too low, the 5 splittings on the surface 0.29 eV (31%) too low and the 3 recombinations 0.28 eV (22%) too high. In rev-vdW-DF2, 29 differences between them of over 0.2 eV (0.87 on average) were 58% off, and 86% had the right sign. So rev-vdW-DF2 missed our pass mark (0.2 eV and 25%, with differences under 50% off and 85% right in sign). RPBE met it. Trends between faces are barely tested. No measured case had a halogen, a precursor or a large ligand, or was on Mo or a silicide.", "A random 162 steps were searched again on PET-MAD alone, about three times as hard and from another seed. In rev-vdW-DF2 its top was over 0.1 eV lower (about 14% of a typical barrier) in 24, and that much higher in 11. Only 10 of the lower ones were converged saddles that lead to the products, and those were at most 0.5 eV lower.", "As a test of the program alone, VASP made r²SCAN+rVV10 single points on the same structures for 1099 steps of smaller fragments without spin. Its barriers differed from our DFT code's by a mean 0.004 eV (0.6% of their mean size), and by at most 0.03."], "outcome": "The top is a saddle that was converged on DFT's forces, with a negative curvature along its mode. DFT relaxations from its two sides gave the structures before and after it. Those could stop at 0.05 eV/Å, so either may be a shelf and no true minimum.", "top_above_the_reactants_eV": {"rev-vdW-DF2": 0.51, "r²SCAN+rVV10": 0.51, "optB88-vdW": 0.51, "RPBE": 0.47, "range": "0.04 eV, 8% of their mean size (0.00 eV without RPBE)"}, "top_above_the_free_molecule_eV": {"rev-vdW-DF2": -1.73, "r²SCAN+rVV10": -1.85, "optB88-vdW": -1.85, "RPBE": -0.59, "range": "1.26 eV, 84% of their mean size (0.12 eV without RPBE)", "signs": "agree"}, "reaction_energy_eV": {"rev-vdW-DF2": 0.04, "r²SCAN+rVV10": -0.04, "optB88-vdW": -0.01, "RPBE": 0.26, "range": "0.30 eV, of values near zero (0.08 eV without RPBE)", "signs": "differ"}, "rates": {"about": "By transition-state theory, at kT/h over the highest in free energy of the top and the two sides, with no tunnelling, diffusion or count of equivalent paths. Where two fragments meet, a constant is per site, and is to be multiplied by both coverages. The adsorbate's atoms vibrate harmonically on a rigid slab, with imaginary modes and those under 50 cm⁻¹ raised to that, which understates the entropy of what is loosely bound.", "°C": [200, 300, 400], "forward": {"rev-vdW-DF2_zero_point_change_to_the_top_eV": -0.15, "rev-vdW-DF2_prefactor_over_the_top_at_300_°C_per_s": "1.3e+13", "log10_rate_constant_per_s": {"rev-vdW-DF2": [9.2, 10.0, 10.5], "r²SCAN+rVV10": [9.2, 10.0, 10.5], "optB88-vdW": [9.3, 10.0, 10.5], "RPBE": [9.7, 10.3, 10.8], "range": [0.5, 0.3, 0.3], "range_without_RPBE": [0.1, 0.0, 0.0]}}, "backward": {"rev-vdW-DF2_zero_point_change_to_the_top_eV": -0.01, "rev-vdW-DF2_prefactor_over_the_top_at_300_°C_per_s": "2.8e+13", "log10_rate_constant_per_s": {"rev-vdW-DF2": [8.5, 9.4, 10.0], "r²SCAN+rVV10": [7.6, 8.6, 9.4], "optB88-vdW": [8.0, 9.0, 9.7], "RPBE": [11.3, 11.7, 12.0], "range": [3.7, 3.1, 2.6], "range_without_RPBE": [0.9, 0.8, 0.6]}}, "from_the_gas": {"about": "Of an ideal gas that is trapped at every collision, and then either leaves or takes this step, on 15 sites a nm².", "collisions_per_site_and_s_at_10_Pa": [8800.0, 8000.0, 7300.0], "log10_chance_per_collision": {"rev-vdW-DF2": [0.0, 0.0, 0.0], "r²SCAN+rVV10": [0.0, 0.0, 0.0], "optB88-vdW": [0.0, 0.0, 0.0], "RPBE": [0.0, -0.2, -0.6], "range": [0.0, 0.2, 0.6], "range_without_RPBE": [0.0, 0.0, 0.0]}}}, "in_rev-vdW-DF2": {"apart": {"CH3CH(CH3)NCHCH3*": "C to 1 Al; N to 2 Al", "CH3CH(CH3)NCCH3*": "C to 2 Al; N to 2 Al", "H*": "H to 1 Al"}, "along_the_path": {"before": {"eV_against_the_top_on_the_structures_mesh": -0.24, "parting_C5–H6_Å": 1.13, "bonded": "C to 1 Al; N to 1 Al"}, "top": {"eV_against_the_top_on_the_structures_mesh": 0.0, "parting_C5–H6_Å": 1.56, "bonded": "C to 1 Al; H to 1 Al; N to 1 Al"}, "after": {"eV_against_the_top_on_the_structures_mesh": -0.38, "parting_C5–H6_Å": 2.85, "bonded": "C to 1 Al; H to 1 Al; N to 1 Al"}}, "at_the_top": {"bonds_to_the_slab_Å": {"C5–Al(s)": [2.04], "H6–Al(s)": [1.77], "N7–Al(s)": [1.95]}, "own_bonds_Å": {"C1–C5": 1.51, "C5–N7": 1.36, "N7–C8": 1.48, "C8–C10": 1.52, "C8–C14": 1.53}, "bader_charge_e": -1.56, "bader_charges_e": {"C1": 0.02, "C5": -0.06, "N7": -1.35, "C8": 0.34, "C10": 0.01, "C14": 0.01}, "work_function_eV": {"clean": 3.87, "with_it": 3.5}, "largest_move_of_a_slab_atom_Å": 0.34, "wavenumbers_cm-1": "715i 43 75 103 131 165 180 225 231 248 287 295 379 411 447 541 634 824 854 891 898 927 942 986 1072 1111 1136 1164 1215 1300 1325 1337 1343 1357 1371 1417 1422 1426 1438 1442 1447 2911 2913 2923 2931 2975 2981 2991 2999 3003 3007", "structure_Å": "C1 0.00 0.00 3.21; H2 0.24 -1.01 3.58; H3 0.18 0.71 4.03; H4 -1.07 0.02 2.97; C5 0.81 0.27 1.96; H6 0.16 1.66 1.64; N7 2.16 0.37 2.02; C8 2.82 0.69 3.31; H9 2.26 0.15 4.10; C10 4.25 0.17 3.34; H11 4.68 0.31 4.34; H12 4.89 0.71 2.62; H13 4.29 -0.90 3.09; C14 2.75 2.19 3.60; H15 3.37 2.74 2.88; H16 1.72 2.57 3.52; H17 3.13 2.41 4.61; Al(s) 0.20 -0.39 0.13; Al(s) -0.31 2.48 0.15; Al(s) 2.96 0.41 0.24"}}, "notes": ["No barrier was sought between the gas and its adsorbed state."], "run_times": ["a search for a fragment's poses with the learned potential PET-MAD (107 atoms): 954 s on 16 vCPUs (Intel Xeon).", "a search for a step's saddles with the learned potential PET-MAD (107 atoms): 2,136 s on 16 vCPUs (Intel Xeon).", "rev-vdW-DF2 search for a saddle and its ends in our DFT code, with the learned potential PET-MAD choosing the steps (107 atoms): 901 s on 16 vCPUs (AMD EPYC).", "rev-vdW-DF2 relaxation of a slab in our DFT code (90 atoms): 31 s on 16 vCPUs (AMD EPYC).", "rev-vdW-DF2 single point on a slab in our DFT code, with a search for lower electronic states, 3 runs (90 to 107 atoms): 22 to 587 s each on 16 vCPUs (AMD EPYC, Intel Xeon).", "r²SCAN+rVV10 single point on a slab in our DFT code, with a search for lower electronic states, 2 runs (90 to 107 atoms): 209 to 272 s each on 16 vCPUs (Intel Xeon).", "optB88-vdW single point on a slab in our DFT code, with a search for lower electronic states, 2 runs (90 to 107 atoms): 112 to 123 s each on 16 vCPUs (Intel Xeon).", "RPBE single point on a slab in our DFT code, with a search for lower electronic states, 2 runs (90 to 107 atoms): 37 to 205 s each on 16 vCPUs (AMD EPYC, Intel Xeon).", "searches for saddles and their ends with a learned potential, and not DFT (107 atoms): 6 s on one shared H100.", "rev-vdW-DF2 force constants of an adsorbate by finite differences in our DFT code, 3 runs (107 atoms): 454 to 1,256 s each on 16 vCPUs (AMD EPYC, Intel Xeon)."]}